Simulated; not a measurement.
{"formula": "Rb2NaMn3F12", "space_group": "P-1", "property": "electric field gradients and quadrupole couplings", "method": {"name": "r²SCAN+U (U = 1.7 eV on Mn)", "program": "dft", "known_error": "In our tests on 74 crystals, none a known magnet or with a U, 83 quadrupole couplings lay typically 10% from the measured ones, but small ones can be far off, and in four salts with nearly degenerate d orbitals Fe's Mössbauer splittings were mostly 1.6 to 3 times too large."}, "notes": ["The gradients are for atoms at rest. Vzz is the tensor's principal value of largest size. A coupling is the size of eQVzz/h, for the isotope's tabulated quadrupole moment Q (Stone, IAEA, INDC(NDS)-0833, 2021). A site's number counts its element's sites in the structure's order.", "The gradients are those of the magnetic state, whose order, uneven filling of the orbitals or slight distortion can give a site a gradient or an asymmetry that the structure's symmetry forbids. Where it makes a site's atoms differ, the largest is given. An NQR line leaves out the hyperfine field of that order, which would split it.", "The remaining notes are on the crystal's structure and ground state.", "In our tests on five chlorides and bromides, the gap in r²SCAN with a U was up to 1.5 eV too narrow. We have tested no fluoride, whose gap may be several eV too narrow.", "r²SCAN+U can choose the wrong magnetic order, or give one to a crystal that really has none."], "caution": "Some of these results are doubtful; see the notes after them.", "values": {"sites": {"Rb1": {"Vzz_1e21_V_per_m2": -3.89, "asymmetry": 0.69, "isotope": "87Rb", "quadrupole_coupling_size_MHz": 12.5, "highest_NQR_line_MHz": 6.75}, "Rb2": {"Vzz_1e21_V_per_m2": -2.39, "asymmetry": 0.74, "isotope": "87Rb", "quadrupole_coupling_size_MHz": 7.72, "highest_NQR_line_MHz": 4.2}, "Na": {"Vzz_1e21_V_per_m2": 0.77, "asymmetry": 0.86, "Vzz_axis": "at 67° to its shortest bond (to F)", "isotope": "23Na", "quadrupole_coupling_size_MHz": 1.93, "highest_NQR_line_MHz": 1.08}, "Mn1": {"Vzz_1e21_V_per_m2": -2.33, "asymmetry": 0.52, "isotope": "55Mn", "quadrupole_coupling_size_MHz": 18.6, "highest_NQR_line_MHz": 5.33}, "Mn2": {"Vzz_1e21_V_per_m2": -3.46, "asymmetry": 0.09, "isotope": "55Mn", "quadrupole_coupling_size_MHz": 27.6, "highest_NQR_line_MHz": 8.27}, "Mn3": {"Vzz_1e21_V_per_m2": -2.69, "asymmetry": 0.38, "isotope": "55Mn", "quadrupole_coupling_size_MHz": 21.5, "highest_NQR_line_MHz": 6.26}, "Mn4": {"Vzz_1e21_V_per_m2": -3.87, "asymmetry": 0.16, "isotope": "55Mn", "quadrupole_coupling_size_MHz": 30.9, "highest_NQR_line_MHz": 9.21}, "Mn5": {"Vzz_1e21_V_per_m2": -2.53, "asymmetry": 0.34, "isotope": "55Mn", "quadrupole_coupling_size_MHz": 20.2, "highest_NQR_line_MHz": 5.93}, "F1": {"Vzz_1e21_V_per_m2": 10.9, "asymmetry": 0.1}, "F2": {"Vzz_1e21_V_per_m2": 10.3, "asymmetry": 0.2}, "F3": {"Vzz_1e21_V_per_m2": 10.4, "asymmetry": 0.13}, "F4": {"Vzz_1e21_V_per_m2": 10.3, "asymmetry": 0.06}, "F5": {"Vzz_1e21_V_per_m2": 9.91, "asymmetry": 0.31}, "F6": {"Vzz_1e21_V_per_m2": 9.91, "asymmetry": 0.28}, "F7": {"Vzz_1e21_V_per_m2": 10.4, "asymmetry": 0.03}, "F8": {"Vzz_1e21_V_per_m2": 10.5, "asymmetry": 0.21}, "F9": {"Vzz_1e21_V_per_m2": 10.3, "asymmetry": 0.43}, "F10": {"Vzz_1e21_V_per_m2": 10.2, "asymmetry": 0.3}, "F11": {"Vzz_1e21_V_per_m2": 9.78, "asymmetry": 0.25}, "F12": {"Vzz_1e21_V_per_m2": 10.2, "asymmetry": 0.14}}}, "structure": {"cell": {"a": 7.113, "b": 7.503, "c": 10.136, "alpha": 90.03, "beta": 94.07, "gamma": 90.89}, "sites": [["Rb", "2i", 0.0155, 0.2529, 0.3931], ["Rb", "2i", 0.4721, 0.2699, 0.1389], ["Na", "2i", 0.2108, 0.7697, 0.2544], ["Mn", "1a", 0, 0, 0], ["Mn", "1c", 0, 0.5, 0], ["Mn", "1f", 0.5, 0, 0.5], ["Mn", "1h", 0.5, 0.5, 0.5], ["Mn", "2i", 0.3119, 0.2535, 0.7844], ["F", "2i", 0.0875, 0.7684, 0.0176], ["F", "2i", 0.0887, 0.2201, 0.6871], ["F", "2i", 0.1163, 0.4659, 0.1648], ["F", "2i", 0.1294, 0.0531, 0.1594], ["F", "2i", 0.2253, 0.4459, 0.9227], ["F", "2i", 0.2536, 0.0691, 0.902], ["F", "2i", 0.2494, 0.9504, 0.4608], ["F", "2i", 0.2713, 0.5723, 0.4274], ["F", "2i", 0.3663, 0.4491, 0.6758], ["F", "2i", 0.4554, 0.0595, 0.6748], ["F", "2i", 0.4434, 0.2675, 0.4338], ["F", "2i", 0.4569, 0.7134, 0.1282]], "relaxed_in": "r²SCAN+U (U = 1.7 eV on Mn)", "starting_structure": "a calculated one from the Materials Project"}, "ground_state": {"method": "r²SCAN+U", "program": "dft", "energy_above_hull_meV_per_atom": 0, "magnetic_order": "ferromagnetic", "kind_of_order_is_decided_in_this_method": false}, "notes_on_the_results": {"notes": ["Where the asymmetry is near 1, Vzz's sign and axis say little.", "The remaining notes are on the crystal's structure and ground state.", "The magnetic order is undecided, since the lowest states are too close to rank with confidence.", "The electrons with a U may settle in several states, and this is the lowest that a search found in this cell."]}, "run_times": {"this_property": ["r²SCAN+U single point with electric field gradients (36 atoms, 72 k-points, spin-polarised): 2.0 min on 16 vCPUs (AMD EPYC)."]}}